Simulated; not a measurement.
{"formula": "NaPaSe2S", "space_group": "Cmcm", "property": "spin–orbit splittings at the band edges", "method": {"name": "r²SCAN with spin–orbit coupling", "program": "dft", "known_error": "In our tests on 11 semiconductors with no atom heavier than tellurium, r²SCAN's split-off energies were typically 5% under the measured ones (in Carrier and Wei, arXiv:cond-mat/0403409), while its gaps are usually too narrow, and its spin splittings have had only one test against measurement (Sakano et al., arXiv:1205.3005)."}, "notes": ["The bands, and so the gap, were made self-consistent with spin–orbit coupling, with no atom moved.", "The crystal has an inversion, which with time reversal keeps every level twofold, so no band's spins are split.", "Coordinates of k are in the reciprocal axes of the conventional cell.", "The remaining notes are on the crystal's structure and ground state.", "Few compounds of Pa have been made, so a missing competing phase is likelier than usual.", "The gap in r²SCAN+rVV10 is typically 20 to 30% too narrow, by our tests.", "With spin–orbit coupling a gap in r²SCAN+rVV10 is usually too narrow, so it needn't be nearer the real one than the gap without."], "structure": {"cell": {"a": 4.116, "b": 12.797, "c": 9.913}, "sites": [["Na", "4c", 0, 0.2734, 0.25], ["Pa", "4a", 0, 0, 0], ["Se", "8f", 0, 0.3647, 0.5652], ["S", "4c", 0, 0.9291, 0.25]], "relaxed_in": "r²SCAN+rVV10", "starting_structure": "a calculated one from the Alexandria database"}, "values": {"r²SCAN_gap_without_the_coupling_eV": 1.5, "r²SCAN_gap_with_the_coupling_eV": 1.31, "valence_top_at": "near k = (0, 1, 0.4)", "conduction_bottom_at": "zone-boundary point k = (0.5, 0.5, 0)", "valence_spin_splitting_meV": 0, "valence_spin_splitting_coefficient_α_eV_Å": 0, "conduction_spin_splitting_meV": 0, "conduction_spin_splitting_coefficient_α_eV_Å": 0}, "ground_state": {"method": "r²SCAN+rVV10", "program": "dft", "energy_above_hull_meV_per_atom": 42, "magnetic_order": "none"}, "notes_on_the_results": {"notes": ["Without the coupling, neither edge is a threefold level that lies clear of the other bands, so no split-off energy is given."]}, "run_times": {"this_property": ["r²SCAN single point, 2 runs (10 atoms): 10 s (48 k-points) and 31 s (162 k-points) on 4 vCPUs (Intel Xeon).", "r²SCAN single point with band energies, 3 runs (10 atoms, 48 k-points): from 18 s (bands at 39 k-points) to 22 s (bands at 63 k-points) on 4 vCPUs (Intel Xeon), summing to 58 s.", "r²SCAN+SOC single point with band energies (10 atoms, 48 k-points, with a search for the band edges over many further k-points): 18 s on 16 vCPUs (Intel Xeon).", "Together these used 11 vCPU-minutes."]}}